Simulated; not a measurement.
{"property": "migration barrier of a dopant or an impurity", "host": "MoS2", "host_structure": "bulk 2H", "guest": "Co", "defect": "interstitial Co", "charge": 1, "unpaired_electrons": 2, "choice_of_charge": "A rough first look in r²SCAN tried the charges +3, +2, +1 and 0, and set aside +3, for which it had no lowest form that held its carriers. This one was taken as the lowest of the rest over part of the gap. It needn't be the stable one at a given Fermi level.", "definition": "The highest point of the lowest path that was found on which the guest can travel without end in at least one direction, counted from the defect's lowest form (a form is a relaxed local minimum), at a fixed charge and spin. As for diffusion in equilibrium, the path needn't pass through that form, though a guest that starts there has to get out of it first. The guest may take a host atom's site while that atom stays beside it (within 3.3 Å for the lowest form, unless the path has a lower one, and about 4.7 Å on the way, or 0.3 Å more in the larger cell). It leaves out the energy to form the defect, and any trapping at others.", "method": "Plane-wave PAW DFT in our DFT code, on the host's measured lattice (Physical Review B 65, 092105, 2002), with the supercell fixed and all atoms free, but for one far atom in each layer, whose two coordinates along the layer were fixed to keep the layers in register. Forms were relaxed from many starts and joined by climbing-image elastic bands, in r²SCAN at 420 eV, in 72 sites with one mean-value k-point. The search then went on from its low forms and hops in 192 sites with one mean-value k-point. In all it took 121 relaxations and 67 bands in r²SCAN. r²SCAN's barrier is from single points on the deciding structures, at 520 eV with 2×2×2 k-points. HSE06's adds to each of those the change from r²SCAN to HSE06 in the 72-site cell, where both relaxed the forms and the bands. HSE06 had no search of its own. The number of unpaired electrons was held, and a path on which it changes could be lower. A charged cell has a uniform background, and no correction, which would nearly cancel in a barrier. There is no zero-point, thermal, spin–orbit or added dispersion term.", "known_errors": "Against measured barriers of interstitials, r²SCAN missed 13 in covalent semiconductors, mostly silicon, by 0.11 eV on average (at worst 0.75 too low); 5 of H, Li and He in TiO₂, SnO₂ and In₂O₃ by 0.42 eV on average (at worst 1.15 too low); and 10 loosely measured ones, most in nitrides, by 0.43 eV on average (at worst 1.15 too low). HSE06 did about as well. None was of a halogen or in HfO₂, ZrO₂ or Al₂O₃, and a measured barrier can include trapping or be along a harder direction. The search can miss a lower form or path. A second one, with other random starts and twice the effort, moved 3 of 97 barriers by over 0.1 eV. VASP, on the same structures, came within 0.02 eV of 18 r²SCAN barriers of closed-shell defects in hosts with a gap, on average, and 0.11 at worst.", "migration_barrier_eV": {"r2SCAN": 0.5, "HSE06": 0.44}, "r2SCAN_barrier_is_for_travel": "within the (0 0 1) plane", "directions": {"about": "These are r²SCAN's as relaxed, and those by extent count from form A. Directions and planes are in the conventional cell, and stand for their equivalents, which together may span more dimensions than one path does. All but the lowest had a lighter search, and so are upper bounds.", "r2SCAN_barriers_by_extent_of_travel_eV": {"within the (0 0 1) plane": 0.51}}, "path": {"about": "Structures and energies here are r²SCAN's as relaxed, before the final single points, and energies count from form A. A letter stands for all of a form's copies by symmetry, and a hop may be taken either way. Up to five of the lowest forms are listed, with those on the path. Other atoms than those named may lie well off their sites.", "forms": {"A": {"r2SCAN_energy_eV": 0.0, "is": "Co between the sites. Nearest to the guest are 4 S at 2.11 to 2.24 Å."}, "B": {"r2SCAN_energy_eV": 0.08, "is": "Co between the sites. Nearest to the guest are 6 S at 2.38 to 2.39 Å."}, "C": {"r2SCAN_energy_eV": 5.15, "is": "Co 0.7 Å from a site of S, with a displaced S atom 1.9 Å from it. Nearest to the guest are 1 S at 1.88 Å and 3 Mo at 2.29 to 2.34 Å."}}, "hops": [{"hop": 1, "between": ["B", "A"], "largest_moves": "Co by 1.8 Å", "r2SCAN_energies_along_it_eV": [0.08, 0.2, 0.51, 0.18, 0.0], "is_the_highest": true, "its_moments_or_occupations_change_on_the_way": true}], "a_sequence_of_hops_that_repeats": [1, 1], "at_the_highest_saddle": "Nearest to the guest are 3 S at 2.14 to 2.15 Å."}, "other_spins_with_energies_over_this_lowest_form": [{"unpaired_electrons": 0, "is_a_closed_shell": true, "lowest_form_eV": {"r2SCAN_in_the_smaller_cell": 0.47}, "top_of_its_path_eV": {"r2SCAN_in_the_smaller_cell": 1.77}}], "r2SCAN_as_relaxed_by_sites_in_the_supercell_eV": {"72": 0.5, "192": 0.51, "72, for the larger cell's form and saddle": 0.5}, "structures": {"about": "The cells are the host's measured ones. The atoms are those within 4.5 Å of the guest, in Å from it, as r²SCAN relaxed them. The saddle needn't lie beside the lowest form.", "space_group": "P6_3/mmc (194)", "conventional_cell_ang": [[3.169, 0.0, 0.0], [-1.585, 2.744, 0.0], [0.0, 0.0, 12.324]], "supercell_ang": [[12.676, 0.0, 0.0], [-6.338, 10.978, 0.0], [0.0, 0.0, 24.648]], "lowest_form": ["Co 0.00 0.00 0.00", "S -0.07 0.11 2.11", "S 1.64 -0.85 -1.14", "S -1.68 -0.83 -1.14", "S -0.05 1.94 -1.12", "Mo -0.04 0.08 -2.71", "S 1.53 -2.63 2.01", "S -1.64 -2.63 2.01", "S 3.11 0.10 2.01", "S -0.04 -3.57 -1.12", "S -3.22 0.10 2.02", "S 1.52 2.84 2.01", "S 3.14 1.92 -1.13", "S -1.63 2.85 2.01", "S -3.22 1.92 -1.12", "Mo 1.55 -0.82 3.59", "Mo -1.67 -0.82 3.60", "Mo 1.55 -2.67 -2.69", "Mo -0.06 1.96 3.59", "Mo -1.63 -2.66 -2.67", "Mo 3.15 0.10 -2.70", "Mo 1.55 2.84 -2.67", "Mo -3.23 0.11 -2.69", "Mo -1.64 2.84 -2.68"], "highest_saddle": ["Co 0.00 0.00 0.00", "S 0.82 0.47 1.93", "S -0.87 1.46 -1.32", "S 0.83 -1.48 -1.33", "Mo 0.79 0.45 -2.84", "S -2.34 0.47 1.84", "S -0.76 -2.26 1.84", "S -2.36 -1.36 -1.30", "S 2.38 1.37 -1.28", "Mo -2.39 0.47 -2.87", "Mo -0.79 -2.31 -2.87", "S -0.77 3.21 1.84", "S 2.39 -2.27 1.84", "Mo 0.82 -1.38 3.43", "Mo -0.78 1.40 3.43", "Mo -2.36 -1.36 3.40", "S -3.97 1.38 -1.30", "S -0.79 -4.13 -1.30", "Mo 2.43 1.40 3.40", "Mo -0.79 3.25 -2.87", "S 0.79 4.14 -1.30", "Mo 2.42 -2.31 -2.87", "S 3.98 -1.38 -1.30", "S 2.40 3.22 1.83", "S 3.99 0.47 1.83"]}, "warnings_in_any_run_including_those_set_aside": {"cutoff_below_recommended": "The cutoff of 420 eV is below the recommended 500 eV.", "changed_orbitals": "An atom's p, d or f electrons moved to other orbitals or atoms between two SCF runs.", "lost_moment": "At the last end point: An atom or the cell lost its initial magnetic moment.", "changed_spin": "The magnetic moment of an atom or the cell changed by 0.4 Bohr magnetons between two SCF runs.", "neb_electronic_states": "The barrier may be based on energies from two different electronic states.", "neb_end_point": "The last end point has a residual force of 0.0581 eV/Å, so the barrier from this end point is underestimated.", "barrier_in_doubt": "The path is highest at an end point, so it has no barrier, to the accuracy of force_tolerance."}, "run_times": ["a first look at one charge, with several r²SCAN relaxations side by side, in our DFT code (73 atoms): 646 s on 16 vCPUs (AMD EPYC).", "a stretch of the search, which is many r²SCAN relaxations and elastic bands, in our DFT code, 5 runs (73 atoms): 1,905 to 6,729 s each on 16 vCPUs (AMD EPYC, Intel Xeon).", "r²SCAN single point, in our DFT code, 6 runs (73 atoms): 12 to 108 s each on 16 vCPUs (AMD EPYC, Intel Xeon).", "a stretch of the search, which is many r²SCAN relaxations and elastic bands, in our DFT code (193 atoms): 8,597 s on 32 vCPUs (AMD EPYC).", "r²SCAN single point, at the higher cutoff and on the finer mesh, in our DFT code, 3 runs (193 atoms): 529 to 765 s each on 16 vCPUs (AMD EPYC).", "relaxations in r²SCAN and then in HSE06, in our DFT code, 2 runs (73 atoms): 255 to 343 s each on 16 vCPUs (AMD EPYC).", "elastic bands in r²SCAN and then in HSE06, with their ends' relaxations, in our DFT code (73 atoms): 1,763 s on 16 vCPUs (AMD EPYC).", "HSE06 single point, in our DFT code (73 atoms): 229 s on 16 vCPUs (AMD EPYC)."]}